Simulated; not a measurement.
{"formula": "Sn6SbAs2Te3", "space_group": "C2/m", "property": "plasma frequency and Fermi velocity", "method": {"name": "r²SCAN+rVV10", "program": "The DFT code and BoltzTraP2 26.3.1", "known_error": "In our tests on 28 metals, its plasma frequencies missed the measured ones by 13% in the median and were mostly too high, most of all in the magnets Fe and FeSn, at 1.7 and 2.6 times the measured."}, "notes": ["BoltzTraP2 interpolated the bands from 3913 irreducible k-points. The sums over the Fermi surface are at 300 K, without spin–orbit coupling. The plasma frequency is Drude's, unscreened. All electrons are taken to have one mean free path λ, which isn't calculated. Correlations that make electrons heavier are left out."], "structure": {"cell": {"a": 7.413, "b": 12.727, "c": 7.511, "beta": 108.65}, "sites": [["Sn", "4i", 0.2743, 0, 0.7772], ["Sn", "8j", 0.2505, 0.3261, 0.772], ["Sb", "2a", 0, 0, 0], ["As", "4g", 0, 0.3325, 0], ["Te", "2d", 0, 0.5, 0.5], ["Te", "4h", 0, 0.1629, 0.5]], "relaxed_in": "r²SCAN+rVV10", "starting_structure": "a calculated one from the Alexandria database"}, "values": {"plasma_frequency_eV": 5.35, "rms_fermi_velocity_1e5_m_per_s": 7.58, "resistivity_times_mean_free_path_1e-16_ohm_m2": 14.4, "lowest_plasma_frequency_eV": 4.93, "highest_plasma_frequency_eV": 5.63, "resistivity_times_mean_free_path_along_best_axis_1e-16_ohm_m2": 13.3, "resistivity_times_mean_free_path_along_worst_axis_1e-16_ohm_m2": 16.5}, "ground_state": {"method": "r²SCAN+rVV10", "program": "dft", "energy_above_hull_meV_per_atom": 40, "magnetic_order": "none"}, "notes_on_the_results": {"notes": ["The plasma frequency is 5.63 eV at 14° from [10−1], 5.47 along b and 4.93 at 13° from [101], with a root mean square of 5.35. On their own k-mesh, these sums have 0.53 states per eV and atom at the Fermi level.", "The resistivity times λ is 13.3 × 10⁻¹⁶ Ω m² at 10° from [10−1], 13.7 along b and 16.5 at 10° from [101], with a harmonic mean of 14.4."]}, "run_times": {"this_property": ["r²SCAN+rVV10 single point with band energies, 10 runs (12 atoms, 135 k-points): from 13 s (bands at 75 k-points) to 1.8 min (bands at 1,957 k-points) on 16 vCPUs (AMD EPYC), summing to 7.4 min.", "BoltzTraP2, band interpolation and Boltzmann transport, 4 runs (12 atoms): from 6 s (5 bands, 75 irreducible k-points) to 13 s (6 bands, 1,369 irreducible k-points) on 4 vCPUs (AMD EPYC), summing to 35 s.", "BoltzTraP2, band interpolation and Boltzmann transport (12 atoms, 6 bands, 3,913 irreducible k-points): 42 s on 32 vCPUs (Intel Xeon).", "Together these used 2.4 vCPU-hours."]}}